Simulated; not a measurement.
{"step": "cyclo[CH(CH3)CH2N(CH3)2SiO]* → SiN(CH2CH(CH3)(O))(CH3)2*", "face": "Ni(111)", "about": "Part of a network of reactions for the thermal atomic layer deposition of Ni on itself. The slab was cut from the crystal at rev-vdW-DF2's lattice (a = 3.497 Å), and is 6.1 Å thick, with its lowest 50% of atoms held. It's a magnet in rev-vdW-DF2, with up to 0.7 μB on an atom, and the learned potentials that proposed its structures take no spin. In rev-vdW-DF2's tests of this slab with Cl, CO and an adatom, a finer k-mesh than the energies' moved an energy of adsorption by up to 0.01 eV (0.8%), a wider cell (where the site was the same) by 0.007 eV (0.4%), and more held layers by 0.01 eV (0.6%), where the percentages are of those energies' mean size. r²SCAN+rVV10 makes the clean slab a stronger magnet than rev-vdW-DF2 does (0.81 μB an atom against 0.65), and can stand apart on it: counted from CH₄ and H₂, it puts a C atom 0.48 eV higher, against at most 0.13 on the pure metals without spin.", "method": "Plane-wave PAW DFT in our DFT code. rev-vdW-DF2 made the structures and vibrations, from starts that learned potentials proposed, and r²SCAN+rVV10, optB88-vdW and RPBE are single points on those structures. optB88-vdW is close kin to rev-vdW-DF2, so their agreement shows little, and RPBE has no dispersion, so it binds large fragments too weakly. A star marks what is adsorbed. Each fragment is alone in its cell on a clean face, where a film that grows is crowded and rough. Energies are electronic, with no zero-point energy unless they say so. The slab is Ni64, with its lowest 32 atoms held, in a cell of 0.85 nm² by 25 Å, with a dipole correction. Its k-mesh is 2×2 shifted for structures and 3×3 shifted for energies, which are extrapolated from a Gaussian smearing of 0.2 eV. Each energy had a search for lower electronic states. rev-vdW-DF2's also tested for a magnet, and the other methods have spin only where it found one. Wavenumbers are with the slab held still, so by the reduced mass the stretch of a bond to one of its atoms is too low, by up to about half where that atom is much the lighter. Reactants and products are each at their lowest found, and apart, from runs that aren't among those timed here. Atoms count as bonded within 1.22 times the sum of their covalent radii plus 0.1 Å, and hollows of different stacking aren't told apart.", "search": "The learned potential PET-MAD began 18 scans and 40 guesses with the bonds half made, and refined the lowest, which it also tried at 24 other places. Another learned potential climbed from 32 copies of the lowest tops. DFT tried 4 of the lowest paths, and a lower one may exist. Moves between sites and conformers are taken to be faster than the step. One calculator jumped between all these structures, which is the likely cause of any warning on its trajectory's energy.", "known_errors": ["Against 15 barriers of small molecules on Ru, Rh, Ir and NiAl, derived from measurements (three are those of functionals that match molecular beams, one of them RPBE), the mean absolute error was 0.41 eV (46% of the mean size) in rev-vdW-DF2, 0.50 (55%) in r²SCAN+rVV10, 0.35 (39%) in optB88-vdW and 0.16 (18%) in RPBE. On average rev-vdW-DF2 put the 7 from the gas 0.56 eV (77%) too low, the 5 splittings on the surface 0.29 eV (31%) too low and the 3 recombinations 0.28 eV (22%) too high. In rev-vdW-DF2, 29 differences between them of over 0.2 eV (0.87 on average) were 58% off, and 86% had the right sign. So rev-vdW-DF2 missed our pass mark (0.2 eV and 25%, with differences under 50% off and 85% right in sign). RPBE met it. Trends between faces are barely tested. No measured case had a halogen, a precursor or a large ligand, or was on Mo or a silicide.", "A random 162 steps were searched again on PET-MAD alone, about three times as hard and from another seed. In rev-vdW-DF2 its top was over 0.1 eV lower (about 14% of a typical barrier) in 24, and that much higher in 11. Only 10 of the lower ones were converged saddles that lead to the products, and those were at most 0.5 eV lower.", "As a test of the program alone, VASP made r²SCAN+rVV10 single points on the same structures for 1099 steps of smaller fragments without spin. Its barriers differed from our DFT code's by a mean 0.004 eV (0.6% of their mean size), and by at most 0.03."], "outcome": "The top is a saddle that was converged on DFT's forces, with a negative curvature along its mode. DFT relaxations from its two sides gave the structures before and after it. Those could stop at 0.05 eV/Å, so either may be a shelf and no true minimum.", "top_above_the_reactants_eV": {"rev-vdW-DF2": 1.34, "r²SCAN+rVV10": 1.17, "optB88-vdW": 1.34, "RPBE": 1.71, "range": "0.54 eV, 39% of their mean size (0.17 eV without RPBE)"}, "reaction_energy_eV": {"rev-vdW-DF2": 1.0, "r²SCAN+rVV10": 0.63, "optB88-vdW": 1.01, "RPBE": 1.5, "range": "0.87 eV, 84% of their mean size (0.38 eV without RPBE)", "signs": "agree"}, "rates": {"about": "By transition-state theory, at kT/h over the highest in free energy of the top and the two sides, with no tunnelling, diffusion or count of equivalent paths. Where two fragments meet, a constant is per site, and is to be multiplied by both coverages. The adsorbate's atoms vibrate harmonically on a rigid slab, with imaginary modes and those under 50 cm⁻¹ raised to that, which understates the entropy of what is loosely bound.", "°C": [200, 300, 400], "forward": {"rev-vdW-DF2_zero_point_change_to_the_top_eV": -0.03, "rev-vdW-DF2_prefactor_over_the_top_at_300_°C_per_s": "1.4e+12", "log10_rate_constant_per_s": {"rev-vdW-DF2": [-1.7, 0.7, 2.4], "r²SCAN+rVV10": [0.0, 2.2, 3.7], "optB88-vdW": [-1.7, 0.7, 2.4], "RPBE": [-5.7, -2.6, -0.3], "range": [5.7, 4.8, 4.0], "range_without_RPBE": [1.7, 1.5, 1.3]}}, "backward": {"rev-vdW-DF2_zero_point_change_to_the_top_eV": -0.02, "rev-vdW-DF2_prefactor_over_the_top_at_300_°C_per_s": "9.2e+12", "log10_rate_constant_per_s": {"rev-vdW-DF2": [9.6, 10.2, 10.6], "r²SCAN+rVV10": [7.4, 8.4, 9.1], "optB88-vdW": [9.7, 10.3, 10.7], "RPBE": [11.0, 11.4, 11.7], "range": [3.6, 3.0, 2.6], "range_without_RPBE": [2.3, 1.9, 1.6]}}}, "in_rev-vdW-DF2": {"apart": {"cyclo[CH(CH3)CH2N(CH3)2SiO]*": "Si to 3 Ni", "SiN(CH2CH(CH3)(O))(CH3)2*": "O to 3 Ni; Si to 4 Ni"}, "along_the_path": {"before": {"eV_against_the_top_on_the_structures_mesh": -1.34, "parting_Si19–O20_Å": 1.68, "bonded": "Si to 3 Ni"}, "top": {"eV_against_the_top_on_the_structures_mesh": 0.0, "parting_Si19–O20_Å": 2.5, "bonded": "Si to 3 Ni; O to 2 Ni"}, "after": {"eV_against_the_top_on_the_structures_mesh": -0.27, "parting_Si19–O20_Å": 3.43, "bonded": "Si to 4 Ni; O to 3 Ni"}}, "at_the_top": {"bonds_to_the_slab_Å": {"Si19–Ni(s)": [2.12, 2.12, 2.24], "O20–Ni(s)": [2.03, 2.08]}, "own_bonds_Å": {"C1–C5": 1.52, "C5–C7": 1.53, "C7–N10": 1.5, "N10–C11": 1.49, "N10–C15": 1.49, "N10–Si19": 2.0, "C5–O20": 1.41}, "bader_charge_e": 0.47, "bader_charges_e": {"C1": -0.0, "C5": 0.54, "C7": 0.26, "N10": -1.15, "C11": 0.27, "C15": 0.27, "Si19": 1.07, "O20": -1.07}, "work_function_eV": {"clean": 5.33, "with_it": 2.68}, "d_band_centre_of_the_bonded_atoms_when_clean_eV": -1.46, "moment_of_the_cell_μB": {"clean": 41.45, "with_it": 40.09}, "largest_move_of_a_slab_atom_Å": 0.2, "wavenumbers_cm-1": "68i 35 55 87 132 149 165 184 220 245 255 267 289 302 322 382 424 433 494 513 535 789 844 888 912 954 995 1048 1065 1076 1099 1161 1161 1219 1261 1282 1305 1340 1351 1388 1403 1416 1422 1428 1432 1435 1446 1456 2855 2905 2915 2935 2939 2972 2979 2981 3019 3024 3038 3050", "structure_Å": "C1 0.00 0.00 3.21; H2 0.12 0.97 2.71; H3 0.28 0.11 4.27; H4 0.69 -0.71 2.73; C5 -1.44 -0.47 3.07; H6 -2.10 0.27 3.59; C7 -1.61 -1.85 3.71; H8 -0.88 -2.54 3.26; H9 -1.46 -1.81 4.81; N10 -2.97 -2.45 3.45; C11 -3.03 -3.81 4.03; H12 -2.23 -4.42 3.60; H13 -2.92 -3.76 5.13; H14 -4.00 -4.27 3.78; C15 -4.07 -1.60 3.99; H16 -3.92 -1.44 5.07; H17 -5.02 -2.11 3.80; H18 -4.08 -0.64 3.46; Si19 -3.27 -2.65 1.49; O20 -1.89 -0.59 1.74; Ni(s) -4.77 -3.59 0.12; Ni(s) -3.63 -1.35 -0.15; Ni(s) -2.18 -3.68 -0.01; Ni(s) -1.05 -1.47 0.12; Ni(s) -2.28 0.70 0.15"}}, "run_times": ["a search for a fragment's poses with the learned potential PET-MAD (84 atoms): 625 s on 16 vCPUs (AMD EPYC).", "a search for a step's saddles with the learned potential PET-MAD (84 atoms): 2,370 s on 16 vCPUs (AMD EPYC).", "rev-vdW-DF2 search for a saddle and its ends in our DFT code, with the learned potential PET-MAD choosing the steps, 2 runs (84 atoms): 1,174 to 1,315 s each on 16 vCPUs (AMD EPYC).", "rev-vdW-DF2 relaxation of a slab in our DFT code (64 atoms): 78 s on 16 vCPUs (AMD EPYC).", "rev-vdW-DF2 single point on a slab in our DFT code, with a search for lower electronic states, 3 runs (64 to 84 atoms): 123 to 237 s each on 16 vCPUs (AMD EPYC).", "r²SCAN+rVV10 single point on a slab in our DFT code, with a search for lower electronic states, 2 runs (64 to 84 atoms): 529 to 859 s each on 16 vCPUs (AMD EPYC).", "optB88-vdW single point on a slab in our DFT code, with a search for lower electronic states, 2 runs (64 to 84 atoms): 235 to 463 s each on 16 vCPUs (AMD EPYC, Intel Xeon).", "RPBE single point on a slab in our DFT code, with a search for lower electronic states, 2 runs (64 to 84 atoms): 150 to 187 s each on 16 vCPUs (AMD EPYC, Intel Xeon).", "searches for saddles and their ends with a learned potential, and not DFT (84 atoms): 33 s on one shared H100.", "rev-vdW-DF2 force constants of an adsorbate by finite differences in our DFT code, 4 runs (84 atoms): 521 to 2,222 s each on 16 vCPUs (AMD EPYC, Intel Xeon)."]}